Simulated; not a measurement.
{"formula": "Cu7In3", "space_group": "P-1", "property": "optical response and colour of a metal", "method": {"name": "r²SCAN", "program": "dft", "known_error": "In our tests on 21 metals, its reflectance near 633 nm missed the measured one by 4 percentage points in the median, but by 19 to 28 in copper, TiN and AuAl₂, and in an earlier test by 38 in VN."}, "notes": ["The spectrum is that of independent particles, without local fields or spin–orbit coupling. The free electrons' damping isn't calculated, but taken as 0.1 eV. The transitions between bands are smeared by 0.1 eV, and their lifetimes, which would smooth peaks and dips, are left out.", "A reflectance is a flat surface's at normal incidence, and the colour is that of its mirror reflection in daylight. They and ε are means over polarisations. The film is free-standing and has that mean ε, and the sunlight is AM1.5G. The sphere is far smaller than the wavelength, and a value for a range is a mean over photon energy.", "r²SCAN puts the filled d bands of Cu too high, so any transitions from them begin too low, in a true metal by some tenths of an eV.", "The lowest plasmon is taken as the first energy at which ε₁ rises through zero with an ε₂ under 2, or under 5 if that zero is sharp. The strongest peak of energy loss can lie far higher. Over 8 eV ε₁ often grazes zero, so the plasmon can be many eV wide, and another zero could have counted. Its energy hasn't been tested against measurement."], "structure": {"cell": {"a": 6.676, "b": 9.061, "c": 10.009, "alpha": 73.49, "beta": 83.04, "gamma": 90.03}, "sites": [["Cu", "1a", 0, 0, 0], ["Cu", "1b", 0, 0, 0.5], ["Cu", "2i", 0.0307, 0.9825, 0.2497], ["Cu", "2i", 0.0698, 0.7661, 0.914], ["Cu", "2i", 0.1408, 0.2394, 0.2868], ["Cu", "2i", 0.1539, 0.5735, 0.7724], ["Cu", "2i", 0.1545, 0.5397, 0.3041], ["Cu", "2i", 0.2284, 0.4505, 0.5641], ["Cu", "2i", 0.2428, 0.8579, 0.6644], ["Cu", "2i", 0.2732, 0.15, 0.585], ["Cu", "2i", 0.3016, 0.1459, 0.063], ["Cu", "2i", 0.3362, -0.0006, 0.8392], ["Cu", "2i", 0.4396, 0.7071, 0.8667], ["Cu", "2i", 0.4583, 0.6903, 0.3482], ["Cu", "2i", 0.4719, 0.4132, 0.8648], ["In", "2i", 0.0773, 0.7185, 0.4828], ["In", "2i", 0.1427, 0.2652, 0.8173], ["In", "2i", 0.2079, 0.4707, 0.0568], ["In", "2i", 0.3252, 0.8371, 0.1044], ["In", "2i", 0.3813, 0.0067, 0.365], ["In", "2i", 0.4792, 0.3625, 0.3781]], "relaxed_in": "r²SCAN", "starting_structure": "a measured one from the Crystallography Open Database"}, "values": {"unscreened_plasma_energy_of_free_electrons_eV": 4.96, "least_unscreened_plasma_energy_over_polarisations_eV": 4.42, "polarisation_of_plasmon_and_onset": "in the direction in which the crystal conducts best", "lowest_plasmon_eV": 12.6, "interband_onset_eV": null, "reflectance_percent": {"450 nm": 68, "550 nm": 68, "633 nm": 67, "650 nm": 67}, "permittivity_at_633_nm": {"ε1": -11, "ε2": 26}, "interband_ε2": {"0.5 eV": 114, "0.75 eV": 76, "1 eV": 41, "1.25 eV": 26, "1.5 eV": 25, "2 eV": 25, "3 eV": 11, "5 eV": 6.1}, "plasmonic_quality_−ε1/ε2_at_633_nm": 0.44, "colour_CIELAB": {"L*": 86, "a*": -1, "b*": 0, "C*": 1}, "sunlight_absorbed_by_an_opaque_piece_percent": 28, "daylight_through_a_10_nm_film_percent": 17, "width_of_hyperbolic_range_eV": 0.0, "absorption_of_a_small_sphere_in_water_um2_per_um3": {"400 to 700 nm": 13, "700 to 1350 nm": 3.9}, "mean_interband_ε2_from_800_to_2500_nm": 51}, "ground_state": {"method": "r²SCAN", "program": "dft", "energy_above_hull_meV_per_atom": 0, "magnetic_order": "none"}, "notes_on_the_results": {"notes": ["The free electrons' plasma energy is 4.96 eV (5.3 at 48° from a, 5.1 at 29° from c and 4.4 at 27° from b). The plasmon is given for light polarised in the direction in which the crystal conducts best. With the transitions between bands, the lowest plasmon lies at 12.60 eV, where that polarisation's ε₁ rises through zero and ε₂, with the free electrons' part, is 1.0.", "For light polarised in the direction in which the crystal conducts best, the ε₂ of the transitions between bands is already over 1 at 0.3 eV, the lowest energy that is looked at, so no onset is given. A clear window, in which it stays under 1 just above the plasmon, is looked for only where the plasmon lies under 5 eV.", "At 633 nm, depending on the polarisation, the reflectance runs from 65 to 70%, a contrast of 4 points by the unrounded values.", "The absorption of a small sphere of it in water has no strong, clear peak between 0.5 and 5 eV, but rises to 87 μm² per μm³ by 5 eV. The sphere's plasmon needs ε₁ near −3.5 and a small ε₂.", "From 1.46 eV to 1.61 eV, ε₁ is negative for one polarisation and positive for another. But to count as hyperbolic it has to be larger in size than ε₂ in both, and no such range is 0.05 eV wide. Within that stretch it comes nearest at 1.52 eV, where ε is −17 + 21i at 40° from c and 0.93 + 31i at 41° from a."]}, "run_times": {"this_property": ["r²SCAN single point with independent-particle optics (40 atoms, 120 k-points, 60-point k-mesh for the optics, 522 bands, k·p interpolation between the k-points): 6.3 min on 16 vCPUs (AMD EPYC)."]}}